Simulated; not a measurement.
{"formula": "Ca5CrN5", "space_group": "C2/m", "property": "spin–orbit splittings at the band edges", "method": {"name": "r²SCAN with spin–orbit coupling", "program": "dft", "known_error": "In our tests on 11 semiconductors with no atom heavier than tellurium, r²SCAN's split-off energies were typically 5% under the measured ones (in Carrier and Wei, arXiv:cond-mat/0403409), while its gaps are usually too narrow, and its spin splittings have had only one test against measurement (Sakano et al., arXiv:1205.3005)."}, "notes": ["The bands, and so the gap, were made self-consistent with spin–orbit coupling, with no atom moved.", "The crystal has an inversion, which with time reversal keeps every level twofold, so no band's spins are split.", "Coordinates of k are in the reciprocal axes of the conventional cell."], "caution": "The crystal's structure or ground state is in some doubt; see the notes after the results.", "values": {"r²SCAN_gap_without_the_coupling_eV": 0.32, "r²SCAN_gap_with_the_coupling_eV": 0.32, "valence_top_at": "zone-boundary point k = (0.5, 0.5, −0.5)", "conduction_bottom_at": "near k = (0, 0.58, 0)", "valence_spin_splitting_meV": 0, "valence_spin_splitting_coefficient_α_eV_Å": 0, "conduction_spin_splitting_meV": 0, "conduction_spin_splitting_coefficient_α_eV_Å": 0}, "structure": {"cell": {"a": 9.488, "b": 10.662, "c": 8.393, "beta": 110.95}, "sites": [["Ca", "4i", 0.0768, 0, 0.1954], ["Ca", "4i", 0.3351, 0, 0.0071], ["Ca", "4i", 0.3923, 0, 0.6109], ["Ca", "8j", 0.1724, 0.2722, 0.7578], ["Cr", "4g", 0, 0.2436, 0], ["N", "4i", 0.3399, 0, 0.315], ["N", "8j", 0.0745, 0.3372, 0.1796], ["N", "8j", 0.1365, 0.1455, 0.9791]], "relaxed_in": "r²SCAN", "starting_structure": "a guess, made by putting other elements into another crystal's structure, and relaxing or resizing it with learned potentials"}, "ground_state": {"method": "r²SCAN", "program": "dft", "energy_above_hull_meV_per_atom": 24, "magnetic_order": "none"}, "notes_on_the_results": {"notes": ["Without the coupling, neither edge is a threefold level that lies clear of the other bands, so no split-off energy is given.", "The remaining notes are on the crystal's structure and ground state.", "Another structure of this formula, one built by analogy with a form of Ca₅VN₅, in space group Pbcm, lies 15 meV per atom below the crystal.", "In r²SCAN, a gap as narrow as this crystal's is often half the real one, or less."]}, "run_times": {"this_property": ["r²SCAN+SOC single point with band energies (22 atoms, 45 k-points, with a search for the band edges over many further k-points): 44 s on 16 vCPUs (AMD EPYC)."]}}